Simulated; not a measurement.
{"what": "The least recoil energy that knocks O off a surface, as in sputtering and in the ion step of plasma atomic layer etching", "surface": "bare Cu₂O(111)", "kick": "It's given to the O atom, along the outward normal.", "series": "Other records change the material, its ending, the modifier, its coverage, the kicked atoms or the angle.", "method": "Born–Oppenheimer molecular dynamics in plane-wave PAW DFT, with r²SCAN in VASP, a cutoff of 400 eV and no dipole correction. It has Γ alone, Gaussian smearing of 0.08 eV, whose free energy it follows, and the PAW files Cu and O.", "search": "The kicked atoms are given one common velocity, and the rest start still, at 0 K. Velocity Verlet moves them on VASP's forces, with no thermostat and a time step that keeps each move under about 0.1 Å. As bonds stretch, the electrons are solved again from spin-polarised starts, and a lower state is taken. A trial near the threshold then goes back to about where that state became the lower. The energy that it still gains is added to the outward motion of the kicked atoms and their ligands. A trial ends once the leading atom has turned back, or has come clear, with whatever it carries, by 2.5 Å more than the covalent radii's sum and at least 4 Å, or by 0.8 Å less once it's over the whole slab and pulled by under 0.2 eV/Å. One that does neither in 1.6 ps or 700 steps, or that nears the slab's next image, counts as not leaving. One that is clear counts as leaving if it has energy to spare. That is its kinetic energy along the normal, less the binding that remains and the numerical drift of the total energy, of which a hot molecule, or one with atoms that weren't kicked, is charged only its rise's share. The binding comes from the slab and the fragment calculated apart, each neutral and as it stands. Kicks are tried until one that takes it off and one that doesn't lie within 6%. That assumes that a stronger kick never does less, which can fail where the atom runs into others or can take them with it. Where that seemed likely, a weaker kick was tried too.", "limits": "This is one site and one direction, and counts only the first flight. What leaves is taken to be neutral, and the electrons stay in their lowest state that was found. Their total spin is free to change, which a real flight may be too quick for, and would then cost more. There are no vibrations, which would spread the threshold, and no spin–orbit coupling, which would lower it for a heavy open-shell atom. It isn't the ion energy at which sputtering begins, since an ion passes on only part of its energy, and that has to be turned outwards.", "check_against_measurements": "Three thresholds in r²SCAN were checked against electron-beam damage. A threshold's largest part is the energy to free an atom, which was checked by 24 elements' cohesive energies, without zero-point or spin–orbit terms. In r²SCAN those are a mean of 0.36 eV (6%) off, and the differences between elements 0.51 eV (25%), of which 94% have the right sign. The three thresholds meet the marks that were set beforehand, and those differences miss theirs, of 20%. Neither check has a surface of this sort, so it's unchecked.", "slab": "Cu₆₄O₃₂, over 124 Å². The slab was cut from the bulk crystal, with 4 trilayers, of which the lowest 2 are held. Its back is bare and relaxed. This is the stoichiometric face, whose singly bonded Cu have sunk sideways, 1.6 Å from their sites, and move easily. A face without them may be more stable, and wasn't tried. Its lattice is r²SCAN+rVV10's, from our DFT code. Its free atoms were relaxed in r²SCAN in VASP, to a largest force of 0.04 eV/Å.", "threshold_in_r²SCAN": {"eV": 7.01, "between_eV": [6.822, 7.197], "found": "as the middle of those two kicks, to within 2.7%", "the_O_leaves_just_above_it_as": "O", "ratio_to_the_frozen_removal_energy": 1.05}, "the_kicked_atoms": {"about": "In r²SCAN, before the kick. Bonds are judged by distance, up to 1.25 times the covalent radii's sum, but none is counted between a compound's cations, and only one for an H on a non-metal. Bader's charges scatter by about 0.1 e between like atoms.", "kicked_mass_Da": 16.0, "depth_of_the_O_under_the_highest_atom_Å": 0.01, "bonds_to_the_rest_Å": {"O–Cu": [1.8, 1.81, 1.81]}, "Bader_charges_e": {"the_kicked_O": -1.03, "mean_of_the_atoms_that_hold_it": {"Cu": 0.6}}, "the_slab's_gap_on_these_k_points_eV": 0.89}, "frozen_removal_energy": {"about": "The energy to take the kicked atoms far away with every atom frozen, theirs and the slab's, as single points on the r²SCAN structure. The slab and the free atoms are each neutral, and each the lowest that a few starting spins led to. The other methods start from r²SCAN's electronic states, and only rVV10 has long-range dispersion. Nothing relaxes, so it's more than a desorption energy.", "eV": {"r²SCAN": 6.65, "r²SCAN+rVV10": 6.74, "PBEsol": 7.13, "RPBE": 5.89, "HSE06": 6.21}, "the_methods": "agree that it costs energy", "spread_eV": 1.24, "spread_%_of_r²SCAN's": 18.6, "moments_in_r²SCAN_μB": {"free O": 2, "the slab that is left": 0.0}}, "trials_in_r²SCAN": [{"kick_eV": 6.822, "outcome": "the O turned back", "after_fs": 137, "steps_calculated": 66, "highest_rise_Å": 2.81, "drift_of_the_total_energy_%_of_the_kick": 1.2}, {"kick_eV": 7.197, "outcome": "O leaves", "after_fs": 79, "steps_calculated": 41, "highest_rise_Å": 3.21, "kinetic_energy_along_the_normal_eV": 0.42, "binding_that_remains_eV": 0.12, "spare_eV": 0.2, "gained_by_changes_of_spin_state_eV": 0.01, "drift_of_the_total_energy_%_of_the_kick": 1.4}, {"kick_eV": 9.611, "outcome": "O leaves", "after_fs": 42, "steps_calculated": 35, "highest_rise_Å": 3.12, "kinetic_energy_along_the_normal_eV": 2.96, "binding_that_remains_eV": 0.13, "spare_eV": 2.75, "gained_by_changes_of_spin_state_eV": 0.47, "drift_of_the_total_energy_%_of_the_kick": 0.9}], "the_slowest_flight_that_left": {"about": "In r²SCAN, after the kick of 7.197 eV. The rise, the kinetic energy and the pull are along the normal, for the centre of mass of the kicked atoms with any ligands that hung on them, less any that have broken away. Their moment is that within the PAW spheres, which hold only part of it.", "columns": ["fs", "rise_Å", "kinetic_energy_eV", "the_cell's_potential_energy_eV", "pull_back_eV_per_Å", "moment_μB"], "rows": [[5.94, 0.54, 5.97, 1.22, 4.19, 0.0], [12.99, 1.06, 3.43, 3.66, 4.97, 0.0], [23.17, 1.59, 1.52, 5.33, 1.53, 1.17], [34.65, 2.02, 0.98, 5.66, 0.94, 1.3], [51.74, 2.54, 0.62, 5.81, 0.51, 1.41], [72.74, 3.07, 0.45, 6.24, 0.16, 1.47]], "hardest_pull_eV_per_Å": 5.07, "at_a_rise_of_Å": 0.89, "as_O_comes_clear": {"angle_from_the_normal_deg": 10, "kinetic_energy_of_its_sideways_motion_eV": 0.01, "kinetic_energy_of_the_slab_eV": 0.54, "largest_move_of_an_atom_of_the_slab_Å": 0.49}}, "least_energy_of_a_particle_that_could_give_the_kick": {"about": "By the kinematics of one elastic head-on collision, from the r²SCAN threshold. They hold only for one direct hit from behind the atom, as by an electron that has crossed a thin foil, and aren't thresholds for a plasma's ions.", "an_ion_eV": {"He": 10.9, "Ne": 7.1, "Ar": 8.58, "Kr": 13.0, "Xe": 18.1}, "an_electron_keV": 48.8}, "tests_of_the_method": {"The frozen removal energy in r²SCAN on a shifted 2×2 mesh": {"eV": 6.61, "difference_eV": -0.04, "difference_%": -0.6}}, "structure": {"about": "In Å, with atoms counted from 0.", "cell": [[11.965, 0.0, 0.0], [-5.982, 10.362, 0.0], [0.0, 0.0, 22.6]], "symbols": ["O", "O", "O", "O", "Cu", "Cu", "Cu", "Cu", "Cu", "Cu", "Cu", "Cu", "Cu", "Cu", "Cu", "Cu", "Cu", "Cu", "Cu", "Cu", "O", "O", "O", "O", "O", "O", "O", "O", "Cu", "Cu", "Cu", "Cu", "Cu", "Cu", "Cu", "Cu", "Cu", "Cu", "Cu", "Cu", "Cu", "Cu", "Cu", "Cu", "O", "O", "O", "O", "O", "O", "O", "O", "Cu", "Cu", "Cu", "Cu", "Cu", "Cu", "Cu", "Cu", "Cu", "Cu", "Cu", "Cu", "Cu", "Cu", "Cu", "Cu", "O", "O", "O", "O", "O", "O", "O", "O", "Cu", "Cu", "Cu", "Cu", "Cu", "Cu", "Cu", "Cu", "Cu", "Cu", "Cu", "Cu", "Cu", "Cu", "Cu", "Cu", "O", "O", "O", "O"], "positions": [[3.5, 1.739, 2.0], [0.509, 6.92, 2.0], [9.482, 1.739, 2.0], [6.491, 6.92, 2.0], [-5.002, 9.865, 3.224], [-2.011, 4.684, 3.224], [0.98, 9.865, 3.224], [3.971, 4.684, 3.224], [2.124, 2.662, 2.716], [-0.867, 7.843, 2.716], [8.107, 2.662, 2.716], [5.116, 7.843, 2.716], [-1.04, 2.603, 2.627], [-4.031, 7.784, 2.627], [4.942, 2.603, 2.627], [1.951, 7.784, 2.627], [3.378, 0.077, 2.687], [0.387, 5.258, 2.687], [9.361, 0.077, 2.687], [6.369, 5.258, 2.687], [0.505, 3.472, 3.111], [-2.486, 8.653, 3.111], [6.487, 3.472, 3.111], [3.496, 8.653, 3.111], [-0.15, 0.395, 4.472], [-3.141, 5.576, 4.472], [5.833, 0.395, 4.472], [2.842, 5.576, 4.472], [0.05, 3.676, 4.914], [-2.941, 8.857, 4.914], [6.032, 3.676, 4.914], [3.041, 8.857, 4.914], [4.325, 1.218, 5.158], [1.334, 6.399, 5.158], [10.308, 1.218, 5.158], [7.316, 6.399, 5.158], [1.334, 1.229, 5.211], [-1.658, 6.41, 5.211], [7.316, 1.229, 5.211], [4.325, 6.41, 5.211], [2.772, 3.872, 5.252], [-0.219, 9.053, 5.252], [8.754, 3.872, 5.252], [5.763, 9.053, 5.252], [2.842, 2.11, 5.836], [-0.149, 7.291, 5.836], [8.824, 2.11, 5.836], [5.833, 7.291, 5.836], [-0.259, 3.754, 6.743], [-3.237, 8.935, 6.744], [5.723, 3.756, 6.742], [2.745, 8.936, 6.744], [2.714, 1.813, 7.67], [-0.138, 7.007, 7.678], [8.695, 1.814, 7.671], [5.844, 7.006, 7.678], [-1.744, 4.647, 7.386], [-4.737, 9.892, 7.29], [4.238, 4.648, 7.386], [1.244, 9.893, 7.29], [1.259, 4.695, 7.285], [-1.731, 9.809, 7.382], [7.242, 4.696, 7.284], [4.251, 9.809, 7.382], [-0.246, 2.038, 7.463], [-3.216, 7.219, 7.466], [5.736, 2.039, 7.464], [2.766, 7.22, 7.466], [11.702, 0.305, 8.119], [8.743, 5.485, 8.118], [5.719, 0.307, 8.118], [2.759, 5.486, 8.117], [2.623, 1.303, 9.476], [-0.093, 6.493, 9.484], [8.604, 1.306, 9.477], [5.887, 6.49, 9.483], [6.083, 9.283, 9.388], [8.413, 4.093, 9.387], [0.1, 9.285, 9.388], [2.436, 4.092, 9.386], [1.108, 2.212, 9.99], [-1.593, 7.488, 9.905], [7.088, 2.212, 9.99], [4.389, 7.488, 9.905], [10.102, 2.3, 9.909], [7.409, 7.399, 9.989], [4.12, 2.297, 9.911], [1.429, 7.403, 9.989], [-3.334, 9.865, 9.902], [-0.123, 4.689, 9.9], [2.648, 9.867, 9.902], [5.854, 4.687, 9.901], [-0.369, 3.041, 10.61], [-3.082, 8.222, 10.619], [5.611, 3.04, 10.613], [2.903, 8.226, 10.62]], "held_atoms": [0, 1, 2, 3, 4, 5, 6, 7, 8, 9, 10, 11, 12, 13, 14, 15, 16, 17, 18, 19, 20, 21, 22, 23, 24, 25, 26, 27, 28, 29, 30, 31, 32, 33, 34, 35, 36, 37, 38, 39, 40, 41, 42, 43, 44, 45, 46, 47], "kicked_atoms": [92], "direction_of_the_kick": [0, 0, 1], "moves_of_over_0.2_Å_by_the_end_of_the_trial_at_7.197_eV": {"O 72": [-0.23, 0.17, 0.14], "O 73": [-0.02, -0.2, 0.09], "O 74": [0.27, 0.18, 0.17], "Cu 80": [-0.32, 0.19, 0.24], "Cu 84": [0.36, 0.26, 0.21], "Cu 89": [-0.04, -0.38, 0.15], "O 92": [0.2, -0.11, 3.21]}}, "run_times": ["r²SCAN relaxation in VASP (96 atoms): 1,807 s on 16 vCPUs (AMD EPYC).", "single point in VASP (r²SCAN), 6 runs (95 to 96 atoms): 198 to 1,801 s each on 16 vCPUs (AMD EPYC, Intel Xeon).", "single points of a free atom or molecule in VASP, in several spin states (r²SCAN) (1 atoms): 37 s on 16 vCPUs (AMD EPYC).", "a leg of a r²SCAN trajectory in VASP, 13 runs (96 atoms): 4,026 to 9,734 s each on 16 vCPUs (AMD EPYC, Intel Xeon).", "single points in VASP (r²SCAN, r²SCAN+rVV10, PBEsol, RPBE), 2 runs (95 to 96 atoms): 577 to 773 s each on 16 vCPUs (AMD EPYC, Intel Xeon).", "single points of a free atom or molecule in VASP, in several spin states (r²SCAN, r²SCAN+rVV10, PBEsol, RPBE) (1 atoms): 45 s on 16 vCPUs (AMD EPYC).", "r²SCAN single point in VASP, with Bader's charges by critic2 (96 atoms): 511 s on 16 vCPUs (AMD EPYC).", "single points in VASP (r²SCAN, HSE06), 2 runs (95 to 96 atoms): 1,438 to 1,603 s each on 16 vCPUs (AMD EPYC, Intel Xeon).", "single points of a free atom or molecule in VASP, in several spin states (r²SCAN, HSE06) (1 atoms): 55 s on 16 vCPUs (AMD EPYC)."]}